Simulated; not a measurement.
{"formula": "MgSn2Te3", "space_group": "Fddd", "property": "effective masses", "method": {"name": "r²SCAN+rVV10 without spin–orbit coupling or phonons, as the bare bands' conductivity masses, averaged over each edge's carriers at 300 K", "program": "The DFT code and BoltzTraP2 26.3.1", "known_error": "In our tests against HSE06 with spin–orbit coupling, r²SCAN's mean masses were 8% off for the electrons of 12 semiconductors and 13% off for the holes of nine, which were mostly too light."}, "notes": ["A carrier's mass is the harmonic mean over directions.", "The distance to the next band is the least at one k-point, among the states within 0.1 eV of the edge.", "Spin–orbit coupling on its heavy atoms can change the masses markedly.", "Coordinates of k are in the reciprocal axes of the conventional cell.", "The remaining notes are on the crystal's structure and ground state.", "Without spin–orbit coupling, a narrow gap in r²SCAN+rVV10 of a compound of Sb, Te, Hg or Tl can be too wide as well as too narrow."], "values": {"electron_mass_mₑ": 0.24, "electron_masses_by_direction_mₑ": {"along a": 0.17, "along c": 0.29, "along b": 0.32}, "electron_density_of_states_mass_mₑ": 0.42, "effective_density_of_conduction_states_at_300_K_per_cm3": 6.7e+18, "conduction_bottom_at": "near k = (0, 0.5, 0)", "distance_to_the_next_conduction_band_eV": 0.1, "hole_mass_mₑ": 0.32, "hole_masses_by_direction_mₑ": {"along c": 0.24, "along a": 0.29, "along b": 0.55}, "hole_density_of_states_mass_mₑ": 0.88, "effective_density_of_valence_states_at_300_K_per_cm3": 2.1e+19, "valence_top_at": "near k = (0.63, 0.24, 0)", "distance_to_the_next_valence_band_eV": 0.22}, "structure": {"origin_choice": 2, "cell": {"a": 8.781, "b": 12.455, "c": 26.364}, "sites": [["Mg", "16g", 0.125, 0.125, 0.0416], ["Sn", "16g", 0.125, 0.125, 0.3751], ["Sn", "16g", 0.125, 0.125, 0.5424], ["Te", "16e", 0.3576, 0.125, 0.125], ["Te", "32h", 0.1172, 0.368, 0.2115]], "relaxed_in": "r²SCAN+rVV10", "starting_structure": "a calculated one from the Alexandria database"}, "ground_state": {"method": "r²SCAN+rVV10", "program": "dft", "energy_above_hull_meV_per_atom": 38, "magnetic_order": "none"}, "run_times": {"this_property": ["r²SCAN+rVV10 single point with band energies, 7 runs (24 atoms, 32 k-points): from 17 s (bands at 2 k-points) to 3.8 min (bands at 320 k-points) on 16 vCPUs (Intel Xeon), summing to 14 min.", "BoltzTraP2, band interpolation and Boltzmann transport (24 atoms, 7 bands, 658 irreducible k-points): 9 s on 4 vCPUs (Intel Xeon).", "Together these used 3.8 vCPU-hours."]}}